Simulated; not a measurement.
{"formula": "Bi2MnTe4", "space_group": "R-3m", "property": "band gap", "method": {"name": "HSE06, without phonons or spin–orbit coupling", "program": "dft", "known_error": "In our tests on 44 magnetic insulators of 3d metals, HSE06 missed the measured gap, mostly an edge of absorption, by 0.7 eV on average, and was usually too wide."}, "notes": ["Whether the gap is direct is judged in the zone of the magnetic cell, which is twice as large as the crystal's primitive cell and folds its bands.", "Spin–orbit coupling, which is left out, may narrow or close this gap.", "In our tests on 266 insulators with bismuth, it took 0.45 eV off the gap in the median, and up to 1.7.", "HSE06 with spin–orbit coupling isn't set up here for magnets.", "The remaining notes are on the crystal's structure and ground state.", "r²SCAN+rVV10 can choose the wrong magnetic order, or give one to a crystal that really has none."], "values": {"band_gap_eV": 1.14, "gap_type": "indirect", "least_direct_gap_eV": 1.2, "band_gap_with_spin_orbit_eV": null}, "measured": ["The measured band gap is about 0.17 eV, corrected for band filling with calculated masses, at 30 K, by infrared spectroscopy, on a single crystal, taken here to be of the form with space group R-3m (Xu et al., arXiv:2009.09261, 2020).", "A measured gap includes the effects of vibrations and of spin–orbit coupling, which usually narrow it, and an optical one is lower again by the exciton's binding. Where the gap is indirect, a value that isn't said to be direct or indirect may be the lowest direct gap.", "Measured: band gap 0.17 eV (single crystal, 30 K, infrared interband onset)."], "structure": {"cell": {"a": 4.311, "c": 41.716}, "sites": [["Bi", "6c", 0, 0, 0.4217], ["Mn", "3a", 0, 0, 0], ["Te", "6c", 0, 0, 0.1299], ["Te", "6c", 0, 0, 0.2963]], "relaxed_in": "r²SCAN+rVV10", "starting_structure": "a measured one from the Crystallography Open Database"}, "ground_state": {"method": "r²SCAN+rVV10", "program": "dft", "energy_above_hull_meV_per_atom": 14, "band_gap_eV": 0.92, "band_gap_with_spin_orbit_eV": 0.0, "magnetic_order": "antiferromagnetic"}, "run_times": {"this_property": ["HSE06 single point with band energies (14 atoms, 25 k-points, bands at 6 k-points, spin-polarised): 8.5 min on 16 vCPUs (Intel Xeon).", "PBEsol+U single point (14 atoms, 16 k-points, spin-polarised): 15 s on 4 vCPUs (Intel Xeon).", "HSE06 single point (14 atoms, 25 k-points, spin-polarised): 89 s on 16 vCPUs (AMD EPYC).", "Together these used 2.7 vCPU-hours."]}}